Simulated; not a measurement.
{"material": "amorphous SiO₂/largely crystalline HfO₂ with an oxide layer of 50% Dy and 50% Nd", "family": "dipole layers between amorphous silica and largely crystalline hafnia", "design": {"dopant": "Dy", "codopant": "Nd", "share": 50}, "added_cations_1e14_per_cm2": {"Dy": 3.63, "Nd": 3.63}, "method": "Learned potentials made this structure. NEP89 quenched the two films, and PET-MAD relaxed them, and then, with every mass set to 25 u, melted the middle of the stack at 5000 K, held it at 3200 K for 4.5 ps, cooled it to 1400 K in 9 ps and then to 100 K, and relaxed it. r²SCAN in our DFT code at 500 eV (PAW, Γ point, dipole correction) then relaxed it for up to 12 steps, towards 0.12 eV/Å. Atoms tagged 0 stayed where the potentials put them, and those tagged 2 moved as one body. The undoped stacks' and crystalline oxides' values were calculated beforehand in our DFT code, with the same PAW files. A threshold shift is the vacuum step of a blank, which is the same stack with a layer of HfO₂, less this stack's. The learned potential is poor for open 4f shells, so it melted Y in place of Dy, and only the DFT relaxation tells the two apart. There Dy is trivalent, with its 4f electrons held in the core, so their levels are left out of the gap. The learned potential is poor for open 4f shells, so it melted La in place of Nd, and only the DFT relaxation tells the two apart. There Nd is trivalent, with its 4f electrons held in the core, so their levels are left out of the gap.", "check_against_measurements": "This method missed its check: for six elements, differences between mean shifts were 0.32 V off, where 0.25 was allowed and predicting no change gives 0.44. That supports a large change's direction, and not its size. The other quantities are unchecked. Measured with Dy alone, in other stacks: about −0.25 V from a 1 nm cap, of which an unknown share reached the interface (Van Elshocht et al., Journal of Vacuum Science and Technology B 27, 209, 2009). No measured shift was compared for Nd.", "limits": "There is no silicon channel, gate metal or fixed charge, and the layer was put at the interface by hand. The potentials have no explicit long-range electrostatics. PET-MAD's energies favour large dipoles more than r²SCAN's do, so it probably exaggerates differences between layers. The slab's free faces can set its gap. The melt's height is fixed by an assumed volume for each oxide, which the added thickness mostly repeats.", "note": "This is one small glass. Its step scatters from glass to glass by 0.6 to 1.2 V, depending on the layer, so only the mean of many is a prediction. A state's shares are as our DFT code divides it among the atoms, and another division would give other shares.", "caution": "Some of these results are doubtful; see the notes after them.", "zero_of_the_shifts": "The blank only adds HfO₂ to HfO₂, which should shift nothing, yet its vacuum step lies 0.26 ± 0.05 V from that of the stack with no layer, for an unknown cause. So the zero of these shifts is unsure by about that much, and those from the blank were mostly more negative than the measured ones.", "threshold_shift_of_all_cells_V": {"mean": -0.592, "standard_error": 0.069, "cells": 128, "mean_from_the_stack_with_no_layer": -0.327}, "r2SCAN": {"vacuum_step_hafnia_less_silica_eV": -0.973, "slab_gap_eV": 4.088, "highest_filled_state_shares": {"O": 0.93, "Si": 0.0, "Hf": 0.01, "Dy": 0.05, "Nd": 0.01}, "lowest_empty_state_shares": {"O": 0.39, "Si": 0.0, "Hf": 0.6, "Dy": 0.0, "Nd": 0.0}, "threshold_shift_V": -0.198, "largest_force_left_eV_per_angstrom": 0.094, "dopants": {"Dy": {"effective_coordination_number": 4.9, "oxygen_bond_angstrom": 2.238, "share_of_its_oxygens_on_Si": 0.17, "share_of_its_oxygens_on_Hf": 0.67}, "Nd": {"effective_coordination_number": 5.3, "oxygen_bond_angstrom": 2.358, "share_of_its_oxygens_on_Si": 0.21, "share_of_its_oxygens_on_Hf": 0.68}}, "Si_O_Si_bridges": 46, "oxygens_on_one_Si": 4, "O_O_bonds": 0}, "structure_from_the_learned_potentials": {"cell_angstrom": [10.5, 10.5, 29.0], "elements": "O O O O O Si Si O O O O O O O Si O O Si O O O Si Si Si Si O O Si O O O Si O Si O O O O O O O Si O O O Si O Si O O Si Si O O Si O Si O O Si Si O O O Si O Si O O Si O Si Hf Hf Hf Hf Hf O O O O Hf O O Hf O Hf Hf Hf O O O O Hf O Hf O O O O O O O O O O O O O O O Hf Hf O Hf O Hf O O O Hf O Hf O O O O Hf O Hf O Hf Hf Hf O O O O O O O O O Hf Dy O O O Dy O O Dy O Nd Nd O O O Nd O O O Nd Dy", "tags": "11101111001111100001111010001011000001101101100001000001001011000110000121212121212221212211122211122221221121121221221211112211111121221221221111111111111111111111", "positions_angstrom": [[4.47, 9.13, 12.275], [2.764, 7.918, 10.52], [2.221, 4.86, 9.899], [6.349, 4.383, 5.604], [6.946, 8.944, 9.149], [3.693, 7.729, 11.873], [1.876, 3.753, 11.002], [4.924, 6.698, 11.436], [3.03, 7.819, 5.956], [0.044, 4.913, 8.334], [10.407, 0.484, 9.447], [8.318, 2.882, 11.987], [7.888, 10.234, 11.315], [6.97, 5.074, 11.367], [4.494, 10.386, 13.306], [4.617, 9.996, 6.124], [5.6, 1.878, 5.61], [1.66, 4.864, 8.39], [2.139, 3.711, 7.358], [2.925, 7.223, 13.16], [7.412, 7.578, 11.337], [6.945, 3.458, 11.262], [2.489, 8.988, 9.33], [7.954, 4.515, 5.868], [6.362, 6.457, 10.754], [3.749, 8.804, 8.305], [10.024, 2.492, 7.29], [2.183, 3.877, 5.737], [6.706, 2.975, 9.725], [4.959, 3.397, 7.683], [3.728, 10.2, 14.729], [9.795, 2.88, 11.284], [3.728, 3.622, 5.307], [8.817, 10.15, 6.004], [9.662, 0.844, 5.272], [1.021, 2.878, 5.142], [1.15, 9.013, 8.303], [5.718, 2.925, 12.174], [6.38, 6.434, 9.144], [2.187, 6.271, 7.795], [0.423, 3.99, 11.721], [4.262, 2.416, 11.666], [5.723, 0.973, 8.083], [9.424, 8.584, 9.845], [1.695, 2.397, 10.104], [6.803, 7.678, 8.155], [1.872, 5.429, 5.329], [10.202, 9.527, 8.786], [5.679, 7.827, 6.986], [3.797, 1.133, 12.495], [5.149, 3.364, 6.056], [10.038, 2.383, 5.662], [9.385, 9.998, 7.505], [8.171, 4.303, 7.483], [5.798, 0.552, 6.5], [4.35, 2.157, 10.057], [9.48, 3.697, 8.232], [8.848, 3.365, 5.122], [0.032, 1.438, 11.708], [4.233, 8.568, 6.791], [7.926, 8.914, 10.47], [9.367, 3.129, 9.741], [7.244, 10.468, 6.121], [8.555, 5.945, 5.351], [9.135, 7.288, 6.071], [3.135, 3.563, 11.993], [5.439, 2.372, 8.866], [8.223, 7.359, 7.43], [0.26, 7.228, 6.248], [1.817, 6.752, 6.284], [8.934, 8.699, 5.269], [1.052, 0.954, 10.429], [0.989, 1.264, 23.442], [5.46, 4.664, 19.774], [3.583, 3.015, 22.357], [10.104, 8.282, 19.711], [8.831, 6.514, 22.334], [3.847, 2.893, 20.206], [2.467, 4.763, 22.062], [10.106, 0.046, 14.876], [7.712, 4.765, 22.049], [2.795, 2.955, 18.426], [4.954, 3.019, 23.83], [7.396, 10.009, 23.867], [6.248, 1.263, 23.453], [8.945, 10.036, 20.19], [3.584, 6.516, 22.354], [7.062, 6.532, 17.463], [8.829, 10.014, 22.333], [2.14, 3.012, 23.878], [9.469, 3.054, 20.013], [6.298, 8.394, 17.922], [0.4, 7.556, 15.469], [6.248, 4.764, 23.45], [10.198, 3.014, 23.809], [0.993, 4.762, 23.444], [1.36, 1.543, 18.547], [8.822, 5.234, 14.139], [9.215, 8.629, 17.935], [4.993, 1.271, 21.872], [4.994, 8.265, 21.87], [7.397, 6.514, 23.865], [2.139, 6.515, 23.871], [3.832, 9.999, 20.248], [7.713, 8.264, 22.046], [10.24, 1.268, 21.852], [6.369, 4.655, 17.765], [6.445, 2.964, 19.918], [10.241, 8.268, 21.854], [9.2, 0.989, 18.043], [8.384, 7.003, 16.048], [6.25, 8.262, 23.449], [9.378, 8.853, 15.738], [7.396, 3.016, 23.867], [0.992, 8.265, 23.442], [3.811, 6.501, 20.221], [3.582, 10.018, 22.353], [4.952, 10.018, 23.825], [5.972, 0.3, 13.801], [2.138, 10.015, 23.874], [2.547, 10.083, 18.566], [9.069, 6.581, 20.269], [5.326, 1.246, 19.766], [2.792, 6.06, 16.524], [10.199, 6.516, 23.808], [4.953, 6.516, 23.83], [1.448, 4.434, 18.875], [5.136, 8.238, 19.696], [3.947, 1.084, 18.162], [2.667, 6.268, 18.492], [6.324, 6.498, 19.574], [10.11, 4.967, 19.569], [8.83, 3.015, 22.334], [10.239, 1.138, 19.699], [2.465, 1.267, 22.059], [10.241, 4.763, 21.856], [7.583, 10.14, 16.209], [2.468, 8.268, 22.061], [4.991, 4.769, 21.871], [4.011, 4.66, 18.334], [10.197, 10.02, 23.807], [7.712, 1.264, 22.056], [1.751, 9.866, 16.789], [7.667, 10.001, 18.296], [10.059, 5.454, 15.769], [2.949, 2.984, 16.452], [9.012, 5.196, 17.909], [6.485, 1.139, 18.039], [7.428, 6.704, 14.04], [0.854, 6.858, 19.084], [5.902, 6.291, 15.743], [4.702, 4.461, 16.173], [10.028, 3.199, 16.108], [0.978, 1.487, 15.939], [8.253, 0.395, 13.425], [3.503, 8.233, 18.291], [2.241, 10.355, 10.272], [6.329, 9.94, 19.931], [7.971, 2.942, 17.316], [8.406, 8.64, 13.98], [6.034, 2.738, 15.77], [0.965, 9.823, 19.763], [2.603, 8.062, 15.337], [5.513, 0.714, 16.04]]}, "structure_after_r2SCAN": {"cell_angstrom": [10.5, 10.5, 29.0], "elements": "O O O O O Si Si O O O O O O O Si O O Si O O O Si Si Si Si O O Si O O O Si O Si O O O O O O O Si O O O Si O Si O O Si Si O O Si O Si O O Si Si O O O Si O Si O O Si O Si Hf Hf Hf Hf Hf O O O O Hf O O Hf O Hf Hf Hf O O O O Hf O Hf O O O O O O O O O O O O O O O Hf Hf O Hf O Hf O O O Hf O Hf O O O O Hf O Hf O Hf Hf Hf O O O O O O O O O Hf Dy O O O Dy O O Dy O Nd Nd O O O Nd O O O Nd Dy", "tags": "11101111001111100001111010001011000001101101100001000001001011000110000121212121212221212211122211122221221121121221221211112211111121221221221111111111111111111111", "positions_angstrom": [[4.586, 9.049, 12.017], [2.732, 7.86, 10.455], [2.231, 4.825, 9.894], [6.349, 4.383, 5.604], [6.925, 8.935, 9.143], [3.749, 7.66, 11.73], [1.858, 3.707, 10.978], [4.914, 6.583, 11.27], [3.03, 7.819, 5.956], [0.044, 4.913, 8.334], [10.388, 0.477, 9.445], [8.291, 2.798, 11.974], [7.926, 10.225, 11.242], [7.004, 5.031, 11.326], [4.654, 10.252, 13.107], [4.617, 9.996, 6.124], [5.6, 1.878, 5.61], [1.66, 4.864, 8.39], [2.139, 3.711, 7.358], [3.036, 7.155, 13.036], [7.403, 7.529, 11.27], [6.934, 3.41, 11.26], [2.478, 8.978, 9.319], [7.954, 4.515, 5.868], [6.381, 6.386, 10.672], [3.749, 8.804, 8.305], [10.024, 2.492, 7.29], [2.183, 3.877, 5.737], [6.698, 2.937, 9.721], [4.959, 3.397, 7.683], [4.005, 9.909, 14.55], [9.772, 2.865, 11.284], [3.728, 3.622, 5.307], [8.817, 10.15, 6.004], [9.662, 0.844, 5.272], [1.021, 2.878, 5.142], [1.15, 9.013, 8.303], [5.671, 2.945, 12.153], [6.423, 6.378, 9.069], [2.187, 6.271, 7.795], [0.417, 3.959, 11.702], [4.246, 2.353, 11.645], [5.723, 0.973, 8.083], [9.424, 8.545, 9.807], [1.667, 2.37, 10.056], [6.803, 7.678, 8.155], [1.872, 5.429, 5.329], [10.202, 9.527, 8.786], [5.679, 7.827, 6.986], [3.849, 1.023, 12.432], [5.149, 3.364, 6.056], [10.038, 2.383, 5.662], [9.385, 9.998, 7.505], [8.171, 4.303, 7.483], [5.798, 0.552, 6.5], [4.323, 2.146, 10.03], [9.48, 3.697, 8.232], [8.848, 3.365, 5.122], [0.026, 1.423, 11.701], [4.233, 8.568, 6.791], [7.936, 8.89, 10.443], [9.354, 3.13, 9.739], [7.244, 10.468, 6.121], [8.555, 5.945, 5.351], [9.135, 7.288, 6.071], [3.085, 3.454, 11.99], [5.428, 2.365, 8.863], [8.223, 7.359, 7.43], [0.26, 7.228, 6.248], [1.817, 6.752, 6.284], [8.934, 8.699, 5.269], [1.037, 0.936, 10.425], [1.222, 1.074, 23.064], [5.674, 4.509, 19.402], [3.817, 2.825, 21.98], [10.328, 8.09, 19.336], [9.065, 6.324, 21.956], [4.082, 2.702, 19.836], [2.7, 4.573, 21.684], [10.359, -0.112, 14.572], [7.945, 4.575, 21.672], [3.03, 2.769, 18.041], [5.188, 2.829, 23.453], [7.63, 9.819, 23.49], [6.482, 1.073, 23.076], [9.154, 9.856, 19.798], [3.818, 6.326, 21.977], [7.291, 6.379, 17.095], [9.063, 9.824, 21.955], [2.374, 2.822, 23.501], [9.679, 2.868, 19.616], [6.52, 8.244, 17.535], [0.617, 7.329, 15.115], [6.482, 4.574, 23.073], [10.432, 2.824, 23.431], [1.226, 4.572, 23.066], [1.598, 1.372, 18.254], [8.979, 5.144, 13.677], [9.425, 8.431, 17.563], [5.227, 1.081, 21.494], [5.227, 8.075, 21.493], [7.631, 6.325, 23.487], [2.372, 6.325, 23.493], [4.054, 9.825, 19.879], [7.946, 8.074, 21.669], [10.474, 1.078, 21.475], [6.57, 4.527, 17.413], [6.673, 2.812, 19.525], [10.475, 8.078, 21.476], [9.495, 0.815, 17.619], [8.602, 6.84, 15.673], [6.484, 8.072, 23.071], [9.682, 8.659, 15.389], [7.63, 2.826, 23.489], [1.226, 8.076, 23.064], [4.04, 6.3, 19.838], [3.815, 9.828, 21.976], [5.186, 9.828, 23.448], [6.124, 0.25, 13.529], [2.371, 9.825, 23.497], [2.755, 9.908, 18.22], [9.294, 6.396, 19.893], [5.552, 1.073, 19.409], [3.083, 5.893, 16.191], [10.433, 6.326, 23.431], [5.186, 6.326, 23.453], [1.665, 4.245, 18.486], [5.357, 8.075, 19.312], [4.187, 0.893, 17.781], [2.878, 6.058, 18.137], [6.542, 6.351, 19.207], [10.325, 4.787, 19.176], [9.063, 2.825, 21.956], [10.449, 0.947, 19.335], [2.699, 1.077, 21.681], [10.474, 4.573, 21.478], [7.795, 10.034, 15.83], [2.701, 8.078, 21.683], [5.225, 4.579, 21.493], [4.228, 4.452, 17.961], [10.43, 9.83, 23.43], [7.946, 1.074, 21.678], [1.845, 9.668, 16.506], [7.896, 9.821, 17.912], [10.183, 5.254, 15.327], [3.072, 2.769, 16.077], [9.204, 5.01, 17.54], [6.747, 0.974, 17.727], [7.599, 6.634, 13.689], [1.058, 6.673, 18.685], [6.13, 6.137, 15.391], [4.929, 4.319, 15.821], [10.003, 3.031, 15.691], [0.976, 1.353, 15.819], [8.416, 0.283, 13.34], [3.7, 8.062, 17.92], [2.218, 10.327, 10.28], [6.552, 9.753, 19.56], [8.121, 2.797, 17.079], [8.662, 8.526, 13.661], [6.276, 2.586, 15.522], [1.177, 9.635, 19.413], [2.787, 7.919, 15.157], [5.703, 0.567, 15.773]]}, "notes_on_the_results": {"known_limit": "Where our DFT code holds a lanthanide's 4f shell in the core, it uses pslibrary's PAW files with an added f projector. That projector was set by agreement with VASP, so a repeat in VASP isn't wholly independent. "}, "run_times": ["melt and quench of 2 cells with the learned potential PET-MAD, 64 runs (164 atoms): 3,372 to 6,911 s each on 4 vCPUs (AMD EPYC).", "r²SCAN relaxation in our DFT code, 128 runs (164 atoms): 130 to 1,704 s each on 16 vCPUs (AMD EPYC, Intel Xeon).", "HSE06 single point in our DFT code, 4 runs (164 atoms): 450 to 790 s each on 16 vCPUs (AMD EPYC)."]}